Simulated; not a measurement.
{"formula": "BeSiAs2", "space_group": "I-42d", "property": "surface energy and band edges", "of": {"face": "(0 0 1)", "terminations": ["BeSi, with 2 As at 1.33 Å beneath it as cut", "2 As, with BeSi at 1.33 Å beneath it as cut"]}, "method": {"name": "r²SCAN on a slab", "program": "dft"}, "notes": ["The cut breaks 7.0 Be–As (2.26 Å) and 7.0 Si–As (2.36 Å) bonds per nm², for the two new faces together.", "The slab's two sides differ, so its energy and stress are their means, and any pair of numbers is in the order of the terminations.", "The slab is bare and stoichiometric. A learned potential (PET-OMat) chose its cut.", "The remaining notes are on the crystal's structure and ground state.", "The gap in r²SCAN is typically 20 to 30% too narrow, by our tests."], "caution": "Some of these results are doubtful; see the notes after them.", "values": {"mean_surface_energy_J_per_m2": null, "ionisation_energy_eV": null, "electron_affinity_eV": null}, "structure": {"cell": {"a": 5.334, "c": 10.646}, "sites": [["Be", "4a", 0, 0, 0], ["Si", "4b", 0, 0, 0.5], ["As", "8d", 0.2331, 0.25, 0.125]], "relaxed_in": "r²SCAN", "starting_structure": "a calculated one from the Materials Project", "slab": {"atoms": 64, "thickness_A": 21.3, "surface_cell": {"a": 7.54, "b": 7.54, "gamma": 90.0}}}, "ground_state": {"method": "r²SCAN", "program": "dft", "energy_above_hull_meV_per_atom": 0, "magnetic_order": "none"}, "notes_on_the_results": {"notes": ["As cut, the slab has an electric field inside, from a polar cut or from charge that passes between its sides, and it wasn't relaxed. Another termination of this face needn't have one. Such a field tilts a slab's levels, and makes its energy depend on its thickness. So its figures are unreliable, and none is given as a value."], "on_the_method": {"known_error": "None applies, since it gives no value."}}, "run_times": {"this_property": ["The learned potential PET-OMat, first guess at the structure, which DFT may not use (8 atoms): 8 s on 4 vCPUs (AMD EPYC).", "The learned potential PET-OMat, screening and relaxations of candidate slabs, 3 runs (at most 128 atoms): from 39 s (1 face) to 3.1 min (13 faces) on 16 vCPUs, summing to 4.7 min.", "r²SCAN relaxation in a fixed cell, 11 runs (cell with vacuum): from 18 s (24 atoms, 9 k-points, 5 steps) to 2.2 min (80 atoms, 12 k-points, 6 steps) on 16 vCPUs (AMD EPYC), summing to 11 min.", "r²SCAN single point, 24 runs: from 12 s (16 atoms, 126 k-points) to 3.8 min (80 atoms, 54 k-points, cell with vacuum) on 16 vCPUs (AMD EPYC), summing to 21 min.", "r²SCAN single point, 7 runs: from 12 s (8 atoms, 96 k-points) to 2.6 min (8 atoms, 1,386 k-points) on 4 vCPUs, summing to 5.5 min.", "r²SCAN single point with band energies, 4 runs (cell with vacuum): from 61 s (40 atoms, 25 k-points, bands at 20 k-points) to 2.4 min (80 atoms, 18 k-points, bands at 18 k-points) on 16 vCPUs (AMD EPYC), summing to 7.2 min.", "r²SCAN single point with band energies, 2 runs (8 atoms, bands at 1 k-point): 6 s (75 k-points) and 9 s (5×5×5 k-mesh) on 4 vCPUs.", "HSE06 single point with band energies (8 atoms, 5×5×5 k-mesh, bands at 2 k-points): 26 s on 16 vCPUs (AMD EPYC).", "HSE06 single point, 5 runs (cell with vacuum): from 4.8 min (24 atoms, 9 k-points) to 22 min (48 atoms, 6 k-points) on 16 vCPUs (AMD EPYC), summing to 62 min.", "Together these used 29 vCPU-hours.", "These runs were for 6 cuts of its faces together."]}}